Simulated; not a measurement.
{"formula": "K2Zn3RhF12", "space_group": "C2/m", "property": "plasma frequency and Fermi velocity", "method": {"name": "r²SCAN", "program": "The DFT code and BoltzTraP2 26.3.1", "known_error": "In our tests on 28 metals, its plasma frequencies missed the measured ones by 13% in the median and were mostly too high, most of all in the magnets Fe and FeSn, at 1.7 and 2.6 times the measured."}, "notes": ["BoltzTraP2 interpolated the bands from 553 irreducible k-points. The sums over the Fermi surface are at 300 K, without spin–orbit coupling. The plasma frequency is Drude's, unscreened. All electrons are taken to have one mean free path λ, which isn't calculated. Correlations that make electrons heavier are left out.", "These are the figures of the magnetic order that is given, and can change much with that order.", "The remaining notes are on the crystal's structure and ground state.", "Without a U, r²SCAN can turn an insulating oxide or halide with moments into a metal.", "r²SCAN can give a metal moments that are too large, or that the real one lacks, and can choose the wrong order."], "caution": "Some of these results are doubtful; see the notes after them.", "structure": {"cell": {"a": 12.465, "b": 7.306, "c": 7.561, "beta": 124.22}, "sites": [["K", "4i", 0.3604, 0, 0.7138], ["Zn", "2a", 0, 0, 0], ["Zn", "4e", 0.25, 0.25, 0], ["Rh", "2c", 0, 0, 0.5], ["F", "4i", 0.0738, 0, 0.3304], ["F", "4i", 0.3227, 0, 0.0546], ["F", "8j", 0.1242, 0.1856, 0.667], ["F", "8j", 0.1259, 0.1966, 0.0727]], "relaxed_in": "r²SCAN", "starting_structure": "a calculated one from the Alexandria database"}, "values": {"plasma_frequency_eV": 0.48, "rms_fermi_velocity_1e5_m_per_s": 0.82, "resistivity_times_mean_free_path_1e-16_ohm_m2": 225, "lowest_plasma_frequency_eV": 0.18, "highest_plasma_frequency_eV": 0.6, "resistivity_times_mean_free_path_along_best_axis_1e-16_ohm_m2": 155, "resistivity_times_mean_free_path_along_worst_axis_1e-16_ohm_m2": 578, "spin_polarisation_of_current_percent": -24}, "ground_state": {"method": "r²SCAN", "program": "dft", "energy_above_hull_meV_per_atom": 71, "magnetic_order": "ferromagnetic", "kind_of_order_is_decided_in_this_method": false}, "notes_on_the_results": {"notes": ["The plasma frequency is 0.60 eV along b, 0.55 at 3° from a and 0.18 at 3° from the normal to the ab plane, with a root mean square of 0.48.", "The resistivity times λ is 155 × 10⁻¹⁶ Ω m² along b, 195 at 12° from a and 578 at 12° from the normal to the ab plane, with a harmonic mean of 225.", "The mean plasma frequency is 0.30 eV for the majority spin and 0.38 eV for the minority spin, which add in squares. In these sums the two spins have 0.04 and 0.17 states per eV and atom, with root-mean-square velocities of 1.19 and 0.71 × 10⁵ m/s. With one relaxation time, the current's spin polarisation is 24%, in favour of the minority spin.", "A plasma frequency under 0.2 eV may be mostly the k-mesh's noise.", "The remaining notes are on the crystal's structure and ground state.", "The crystal's relaxation moved far from the starting structure.", "The crystal's relaxation began in space group R-3m with 18 atoms in the primitive cell, and didn't keep that symmetry.", "The magnetic order is undecided, since the lowest states are too close to rank with confidence. The spins lie 7.2 Å or more apart and hardly couple, so they would be paramagnetic at all but the lowest temperatures.", "The ground state's Fermi level lies about 0.1 eV below a gap of about 2.2 eV, with 1 hole between them for every 18 atoms.", "The ground state leaves out spin–orbit coupling, which is strong on Rh, and can change or remove the moments, and with them the order and any gap."]}, "run_times": {"this_property": ["r²SCAN single point with band energies, 6 runs (18 atoms, 336 k-points, spin-polarised): from 52 s (bands at 276 k-points) to 92 s (bands at 205 k-points) on 16 vCPUs (Intel Xeon), summing to 7.6 min.", "BoltzTraP2, band interpolation and Boltzmann transport, 3 runs (18 atoms, 5 bands): from 3 s (205 irreducible k-points) to 5 s (553 irreducible k-points) on 4 vCPUs (AMD EPYC), summing to 12 s.", "Together these used 2.0 vCPU-hours."]}}